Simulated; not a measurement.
{"formula": "CuCoO3", "space_group": "R-3", "property": "lattice thermal conductivity", "of": {"temperature_K": 600}, "method": {"name": "the phonons' Boltzmann equation with three-phonon, four-phonon and isotope scattering but none by spins, and wave-like tunnelling between branches, on forces from r²SCAN+U", "program": "The DFT code, phono3py 4.13 and FourPhonon 1.3, with our own scripts for the force constants", "known_error": "In our test of r²SCAN near 300 K on 44 crystals that are bonded in three dimensions, it lay typically 13% above single crystals' measured values and 50% above polycrystals', and one in ten was off by a factor of 2. None of those was a metal or a magnet, or held hydrogen."}, "notes": ["The conductivity is a mean over directions, for the perfect lattice as it is at 0 K, whether or not that survives to this temperature.", "The force constants were fitted to the forces in 70 randomly displaced supercells, with Born charges found by perturbation theory with PBEsol+U, on the crystal as relaxed in that, with a U of 3.32 eV on Co and 7 eV on Cu.", "The strongest bonds set the cubic forces' share, which says little of a loosely held atom.", "The carriers' medians are weighted by the heat that each mode carries, and that of the free path needn't be the product of the other two. These medians follow whichever modes still carry the heat, so more scattering can raise them.", "Branches are counted from the lowest at each wavevector.", "The phonons' mesh has 1,089 wavevectors, and a listed mode's share of the heat is that of all its equivalent wavevectors together. The modes nearest Γ also stand for the longer waves that the mesh misses, so their shares, and those of the lowest frequencies, depend on the mesh.", "Tunnelling between branches is in the conductivity, and is left out of the shares of the heat and of the medians.", "The crystal is taken as perfectly ordered, and any mixing of its elements on one kind of site, as in a solid solution, would usually lower the conductivity, and greatly if their masses differ widely.", "The heat capacity and the diffusivity too are the vibrations' alone.", "Wavevectors q are in the reciprocal axes of the conventional cell.", "The remaining notes are on the crystal's structure and ground state.", "r²SCAN binds monovalent Cu in oxides too weakly against divalent Cu and the metal, by about 0.1 eV for each Cu atom in our test against measurement. So it makes Cu₂O unstable against CuO and Cu, though the real one is stable.", "r²SCAN+U can choose the wrong magnetic order, or give one to a crystal that really has none."], "caution": "The crystal's structure or ground state is in some doubt; see the notes after the results.", "values": {"conductivity_W_per_m_K": 15, "conductivity_by_axis_W_per_m_K": {"a": 15, "b": 15, "c": 16}, "isotopically_pure_conductivity_W_per_m_K": 15, "conductivity_in_100_nm_grains_W_per_m_K": 9.6, "conductivity_by_axis_within_one_100_nm_grain_W_per_m_K": {"a": 9.4, "b": 9.4, "c": 10}, "frequency_below_which_heat_is_carried_in_100_nm_grains_cm-1": {"50%": 134, "90%": 265}, "percent_of_heat_by_the_lowest_three_branches_in_100_nm_grains": 78, "lattice_thermal_diffusivity_mm2_per_s": 3.6, "isochoric_heat_capacity_MJ_per_m3_K": 4.2, "heat_carriers": {"median_free_path_nm": 43, "median_speed_km_per_s": 4.1, "median_lifetime_ps": 8.7, "percent_of_heat_capacity_that_carries_half_the_heat": 0.89}, "frequency_below_which_heat_is_carried_cm-1": {"50%": 108, "90%": 232}, "percent_of_heat_by_frequency_cm-1": {"0 to 50": 14, "50 to 100": 33, "100 to 150": 26, "150 to 200": 14, "200 to 250": 5, "250 to 300": 4, "over 300": 4}, "percent_of_heat_by_branch": {"1": 38, "2": 18, "3": 29, "4": 3, "5": 1, "6": 2, "7 to 30": 8}, "modes_that_carry_the_most_heat": [{"branch": 3, "at": "q = (1/11, 0, 0)", "equivalent_wavevectors": 6, "frequency_cm-1": 57, "speed_km_per_s": 7.8, "lifetime_ps": 39, "percent_of_heat": 6.6}, {"branch": 3, "at": "q = (0, 0, 1/3)", "equivalent_wavevectors": 2, "frequency_cm-1": 61, "speed_km_per_s": 7.2, "lifetime_ps": 64, "percent_of_heat": 4.2}, {"branch": 1, "at": "q = (1/11, 0, 1/3)", "equivalent_wavevectors": 6, "frequency_cm-1": 45, "speed_km_per_s": 4.1, "lifetime_ps": 83, "percent_of_heat": 3.9}, {"branch": 1, "at": "q = (1/11, 0, 0)", "equivalent_wavevectors": 6, "frequency_cm-1": 32, "speed_km_per_s": 4.4, "lifetime_ps": 64, "percent_of_heat": 3.5}, {"branch": 1, "at": "q = (0, 1/11, 1/3)", "equivalent_wavevectors": 6, "frequency_cm-1": 45, "speed_km_per_s": 4.1, "lifetime_ps": 66, "percent_of_heat": 3.1}, {"branch": 3, "at": "q = (1/11, 1/11, 0)", "equivalent_wavevectors": 6, "frequency_cm-1": 98, "speed_km_per_s": 7.6, "lifetime_ps": 14, "percent_of_heat": 1.9}, {"branch": 3, "at": "q = (1/11, 0, 1/3)", "equivalent_wavevectors": 6, "frequency_cm-1": 86, "speed_km_per_s": 7.5, "lifetime_ps": 11, "percent_of_heat": 1.8}, {"branch": 2, "at": "q = (1/11, 0, 0)", "equivalent_wavevectors": 6, "frequency_cm-1": 33, "speed_km_per_s": 4.6, "lifetime_ps": 26, "percent_of_heat": 1.6}], "heat_capacity_weighted_anharmonic_linewidth_percent_of_frequency": 1.3, "cubic_forces_at_classical_thermal_displacements_percent_of_harmonic": 18, "four_phonon_percent_of_heat_carrying_phonons_scattering": 5, "tunnelling_percent_of_conductivity": 2}, "structure": {"cell": {"a": 4.849, "c": 13.229}, "sites": [["Cu", "6c", 0, 0, 0.1468], ["Co", "6c", 0, 0, 0.3441], ["O", "18f", 0.0096, 0.3091, 0.253]], "relaxed_in": "r²SCAN+U (U = 2.3 eV on Co)", "starting_structure": "a calculated one from the Alexandria database"}, "ground_state": {"method": "r²SCAN+U", "program": "dft", "energy_above_hull_meV_per_atom": 40, "magnetic_order": "antiferromagnetic"}, "notes_on_the_results": {"notes": ["The forces are those of the antiferromagnetic state that was calculated, at 0 K. Its spins then have less symmetry than the crystal, so the fit averages the force constants over their domains, and misses the harmonic forces by 0.9%. Heat that the spins carry is left out, and so is their scattering of phonons. That scattering would lower the lattice's part, above all where the spins are disordered. In our test at 300 K, MnF₂, MnO and MnTe, and NiO and Fe₂O₃ with a U, came out at 0.7 to 1.4 times their measured conductivities, but Cr₂O₃ at 3.4 times.", "The conductivity would be 5% higher without four-phonon scattering, and unchanged in the relaxation-time approximation.", "Our own correction for the longest sound waves, which phono3py's mesh samples poorly, gives 12% of the conductivity.", "The grains' walls are taken to scatter every phonon. The conductivity in grains includes 0.32 W/(m K) of tunnelling, which was calculated again with the walls' scattering added to the modes' widths. The values by axis within one grain include tunnelling.", "By the fitted force constants, the lowest optical mode at Γ is 204 cm⁻¹, moving the atoms mostly along c, with 87% of its kinetic energy on Cu and 10% on Co; and the lowest mode of the waves that double the cell, at q = (0, 1/2, 1), is 150 cm⁻¹, with 47% of its kinetic energy on Cu, 30% on Co and 24% on O. A mode can be low because its atoms are heavy, so these shares needn't show which atom is held most loosely.", "A separate calculation of its harmonic spectrum, by frozen waves, found no imaginary mode at its own wavevectors.", "The remaining notes are on the crystal's structure and ground state.", "The crystal's relaxation began in space group C2/m with 10 atoms in the primitive cell, and didn't keep that symmetry, though it ended within 0.03 Å of some that it had lacked.", "One compound that might be among its lowest competing phases, Cu₅Co₁₉O₃₂ (structure by analogy, space group R3m, with 56 atoms in its primitive cell), went uncalculated, so the energy above the hull may be too low.", "The crystal has moments on Cu, which has no U, and in our tests on such compounds the gap in r²SCAN+U was typically a third of HSE06's."]}, "run_times": {"this_property": ["Drawing of randomly displaced supercells: 3 s on 4 vCPUs (AMD EPYC).", "r²SCAN+U single point, 74 runs (spin-polarised): from 44 s (60 atoms, 12 k-points) to 14 min (100 atoms, 3×3×3 k-mesh) on 16 vCPUs (Intel Xeon), summing to 2.4 h.", "PBEsol+U single point, 7 runs (20 atoms, spin-polarised): from 31 s to 66 s (both of those: 32 k-points, light settings) on 4 vCPUs (Intel Xeon), summing to 5.7 min.", "PBEsol+U single point, 3 runs (spin-polarised): from 28 s (10 atoms, 448 k-points) to 74 s (20 atoms, 256 k-points) on 16 vCPUs (Intel Xeon), summing to 2.7 min.", "PBEsol+U relaxation (20 atoms, 96 k-points, spin-polarised, 6 steps): 55 s on 16 vCPUs (Intel Xeon).", "PBEsol+U search for the lowest filling of the orbitals (20 atoms, 18 k-points, spin-polarised, light settings): 8.2 min on 4 vCPUs (Intel Xeon).", "PBEsol+U single point with band energies, 3 runs (10 atoms, 448 k-points, spin-polarised): from 26 s (bands at 30 k-points) to 53 s (bands at 655 k-points) on 16 vCPUs (Intel Xeon), summing to 1.9 min.", "PBEsol+U DFPT permittivity and Born charges with their ground state (10 atoms, 448 k-points, further k-points of its own for the field's response, spin-polarised): 6.5 min on 16 vCPUs (Intel Xeon).", "phono3py and FourPhonon, phonon Boltzmann transport with three-phonon scattering and randomly sampled four-phonon processes, after a fit of force constants to given forces (10 atoms, 1,089 three-phonon q-points): 3.0 min on 16 vCPUs (AMD EPYC).", "Together these used 44 vCPU-hours."]}}